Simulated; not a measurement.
{"series": "Core levels after adsorption of phenol on bare silicides and aluminides", "what_changes": "the compound", "about": "These values are gathered from the members' own records, and the series may have further members that aren't given here. A pair of members is compared in the methods that have both. The methods disagree on it if two put it in opposite orders, each by more than any stated margin, and it's otherwise too close to tell if one is within that margin. Signs are counted likewise. A percentage is null where the mean size is within the margin. Agreement between methods doesn't show that they're right.", "quantities": [{"quantity": "O 1s binding energy from the Fermi level, in eV", "methods_and_checks": ["Plane-wave PAW DFT in VASP 6.6.1, as the difference of total energies with and without a core hole, corrected on a surface for the hole's periodic images. Each functional takes the same structure, which r²SCAN+rVV10 in our DFT code relaxed, mostly from a learned potential's proposal. Each element's binding energies are tied to one measured line, so the functionals' agreement on their size shows little, and it's their changes between members that test them. The runs have a frozen core, and on our test molecules r²SCAN's 2p shifts of Al, Si, P and S were on average 6 to 7% larger than all-electron PySCF's, by up to 0.6 eV, and some metals' were off by as large a share or more. A small shift whose initial- and final-state parts nearly cancel can be off by a larger one. A member with unlike atoms of an element gives the sort that its note names. Unless the quantity names an element, that atom can be of another element from one member to the next, as the one that binds comes first. Outside metals each face has its own zero, its vacuum level, so a change of binding energy between faces includes that of their potentials, and spectra wouldn't show it as it stands. Members can differ in their site and coverage, and their own records have the known errors."], "members": [{"member": "bare NiAl(110)", "note": "1s of O in phenol, bonded to H and C, and to Al of the surface; its sort is unchecked against measurements", "r²SCAN": 533.85, "RPBE": 533.78, "PBEsol": 533.83}, {"member": "bare RuAl(110)", "note": "1s of O in phenol, bonded to H and C, and to Ru of the surface; its sort is unchecked against measurements", "r²SCAN": 533.48, "RPBE": 533.4, "PBEsol": 533.47}], "agreement": {"margin": 0.1, "all methods": {"on_each_member's_sign": {"agree": 2, "disagree": 0}, "on_each_pair's_order": {"agree": 1, "disagree": 0}}, "RPBE against r²SCAN": {"on_each_member's_sign": {"agree": 2, "disagree": 0}, "on_each_pair's_order": {"agree": 1, "disagree": 0}, "mean_difference": -0.075, "mean_absolute_difference_as_percent_of_the_mean_size": 0.0, "mean_absolute_difference_in_changes_between_members_as_percent_of_their_mean_size": 2.7}, "PBEsol against r²SCAN": {"on_each_member's_sign": {"agree": 2, "disagree": 0}, "on_each_pair's_order": {"agree": 1, "disagree": 0}, "mean_difference": -0.015, "mean_absolute_difference_as_percent_of_the_mean_size": 0.0, "mean_absolute_difference_in_changes_between_members_as_percent_of_their_mean_size": 2.7}}}, {"quantity": "shift from free phenol's O bonded to H and C, in eV", "methods_and_checks": ["Plane-wave PAW DFT in VASP 6.6.1, as the difference of total energies with and without a core hole, corrected on a surface for the hole's periodic images. Each functional takes the same structure, which r²SCAN+rVV10 in our DFT code relaxed, mostly from a learned potential's proposal. Each element's binding energies are tied to one measured line, so the functionals' agreement on their size shows little, and it's their changes between members that test them. The runs have a frozen core, and on our test molecules r²SCAN's 2p shifts of Al, Si, P and S were on average 6 to 7% larger than all-electron PySCF's, by up to 0.6 eV, and some metals' were off by as large a share or more. A small shift whose initial- and final-state parts nearly cancel can be off by a larger one. A member with unlike atoms of an element gives the sort that its note names. Unless the quantity names an element, that atom can be of another element from one member to the next, as the one that binds comes first. Outside metals each face has its own zero, its vacuum level, so a change of binding energy between faces includes that of their potentials, and spectra wouldn't show it as it stands. Members can differ in their site and coverage, and their own records have the known errors."], "members": [{"member": "bare NiAl(110)", "note": "1s of O in phenol, bonded to H and C, and to Al of the surface; counted from free phenol's O bonded to H and C; its sort is unchecked against measurements", "r²SCAN": -0.66, "RPBE": -0.85, "PBEsol": -0.75}, {"member": "bare RuAl(110)", "note": "1s of O in phenol, bonded to H and C, and to Ru of the surface; counted from free phenol's O bonded to H and C; its sort is unchecked against measurements", "r²SCAN": -1.11, "RPBE": -1.27, "PBEsol": -1.12}], "agreement": {"margin": 0.1, "all methods": {"on_each_member's_sign": {"agree": 2, "disagree": 0}, "on_each_pair's_order": {"agree": 1, "disagree": 0}}, "RPBE against r²SCAN": {"on_each_member's_sign": {"agree": 2, "disagree": 0}, "on_each_pair's_order": {"agree": 1, "disagree": 0}, "mean_difference": -0.175, "mean_absolute_difference_as_percent_of_the_mean_size": 19.8, "mean_absolute_difference_in_changes_between_members_as_percent_of_their_mean_size": 6.7}, "PBEsol against r²SCAN": {"on_each_member's_sign": {"agree": 2, "disagree": 0}, "on_each_pair's_order": {"agree": 1, "disagree": 0}, "mean_difference": -0.05, "mean_absolute_difference_as_percent_of_the_mean_size": 5.6, "mean_absolute_difference_in_changes_between_members_as_percent_of_their_mean_size": 17.8}}}, {"quantity": "C 1s binding energy from the Fermi level, in eV", "methods_and_checks": ["Plane-wave PAW DFT in VASP 6.6.1, as the difference of total energies with and without a core hole, corrected on a surface for the hole's periodic images. Each functional takes the same structure, which r²SCAN+rVV10 in our DFT code relaxed, mostly from a learned potential's proposal. Each element's binding energies are tied to one measured line, so the functionals' agreement on their size shows little, and it's their changes between members that test them. The runs have a frozen core, and on our test molecules r²SCAN's 2p shifts of Al, Si, P and S were on average 6 to 7% larger than all-electron PySCF's, by up to 0.6 eV, and some metals' were off by as large a share or more. A small shift whose initial- and final-state parts nearly cancel can be off by a larger one. A member with unlike atoms of an element gives the sort that its note names. Unless the quantity names an element, that atom can be of another element from one member to the next, as the one that binds comes first. Outside metals each face has its own zero, its vacuum level, so a change of binding energy between faces includes that of their potentials, and spectra wouldn't show it as it stands. Members can differ in their site and coverage, and their own records have the known errors."], "members": [{"member": "bare NiAl(110)", "note": "1s of C in phenol, bonded to 2 C and O; its sort is unchecked against measurements", "r²SCAN": 286.37, "RPBE": 286.24, "PBEsol": 286.34}, {"member": "bare RuAl(110)", "note": "1s of C in phenol, bonded to H and 2 C, and to Al of the surface; its sort is unchecked against measurements", "r²SCAN": 284.29, "RPBE": 284.27, "PBEsol": 284.36}]}, {"quantity": "shift from free phenol's C bonded to O and 2 C, in eV", "methods_and_checks": ["Plane-wave PAW DFT in VASP 6.6.1, as the difference of total energies with and without a core hole, corrected on a surface for the hole's periodic images. Each functional takes the same structure, which r²SCAN+rVV10 in our DFT code relaxed, mostly from a learned potential's proposal. Each element's binding energies are tied to one measured line, so the functionals' agreement on their size shows little, and it's their changes between members that test them. The runs have a frozen core, and on our test molecules r²SCAN's 2p shifts of Al, Si, P and S were on average 6 to 7% larger than all-electron PySCF's, by up to 0.6 eV, and some metals' were off by as large a share or more. A small shift whose initial- and final-state parts nearly cancel can be off by a larger one. A member with unlike atoms of an element gives the sort that its note names. Unless the quantity names an element, that atom can be of another element from one member to the next, as the one that binds comes first. Outside metals each face has its own zero, its vacuum level, so a change of binding energy between faces includes that of their potentials, and spectra wouldn't show it as it stands. Members can differ in their site and coverage, and their own records have the known errors."], "members": [{"member": "bare NiAl(110)", "note": "1s of C in phenol, bonded to 2 C and O; counted from free phenol's C bonded to O and 2 C; its sort is unchecked against measurements", "r²SCAN": -0.86, "RPBE": -1.04, "PBEsol": -0.96}, {"member": "bare RuAl(110)", "note": "1s of C in phenol, bonded to O and 2 C; counted from free phenol's C bonded to O and 2 C; its sort is unchecked against measurements", "r²SCAN": -1.48, "RPBE": -1.58, "PBEsol": -1.45}], "agreement": {"margin": 0.1, "all methods": {"on_each_member's_sign": {"agree": 2, "disagree": 0}, "on_each_pair's_order": {"agree": 1, "disagree": 0}}, "RPBE against r²SCAN": {"on_each_member's_sign": {"agree": 2, "disagree": 0}, "on_each_pair's_order": {"agree": 1, "disagree": 0}, "mean_difference": -0.14, "mean_absolute_difference_as_percent_of_the_mean_size": 12.0, "mean_absolute_difference_in_changes_between_members_as_percent_of_their_mean_size": 12.9}, "PBEsol against r²SCAN": {"on_each_member's_sign": {"agree": 2, "disagree": 0}, "on_each_pair's_order": {"agree": 1, "disagree": 0}, "mean_difference": -0.035, "mean_absolute_difference_as_percent_of_the_mean_size": 5.6, "mean_absolute_difference_in_changes_between_members_as_percent_of_their_mean_size": 21.0}}}, {"quantity": "shift from free phenol's C bonded to H and 2 C, in eV", "methods_and_checks": ["Plane-wave PAW DFT in VASP 6.6.1, as the difference of total energies with and without a core hole, corrected on a surface for the hole's periodic images. Each functional takes the same structure, which r²SCAN+rVV10 in our DFT code relaxed, mostly from a learned potential's proposal. Each element's binding energies are tied to one measured line, so the functionals' agreement on their size shows little, and it's their changes between members that test them. The runs have a frozen core, and on our test molecules r²SCAN's 2p shifts of Al, Si, P and S were on average 6 to 7% larger than all-electron PySCF's, by up to 0.6 eV, and some metals' were off by as large a share or more. A small shift whose initial- and final-state parts nearly cancel can be off by a larger one. A member with unlike atoms of an element gives the sort that its note names. Unless the quantity names an element, that atom can be of another element from one member to the next, as the one that binds comes first. Outside metals each face has its own zero, its vacuum level, so a change of binding energy between faces includes that of their potentials, and spectra wouldn't show it as it stands. Members can differ in their site and coverage, and their own records have the known errors."], "members": [{"member": "bare NiAl(110)", "note": "1s of C in phenol, bonded to H and 2 C; counted from free phenol's C bonded to H and 2 C (the one at 290.34 eV in r²SCAN, 1.39 and 1.39 Å from its heavy neighbours); its sort is unchecked against measurements. Of its like atoms that share a line, only the one with the hole gives the shift. They differ in the gas, so a step to another member can include a change of atom.", "r²SCAN": -0.87, "RPBE": -1.03, "PBEsol": -0.95}, {"member": "bare RuAl(110)", "note": "1s of C in phenol, bonded to H and 2 C, and to Al of the surface; counted from free phenol's C bonded to H and 2 C (the mean of 2 such atoms, at 290.20 eV in r²SCAN, which lie from 290.12 to 290.28); its sort is unchecked against measurements", "r²SCAN": -1.16, "RPBE": -1.25, "PBEsol": -1.13}], "agreement": {"margin": 0.1, "all methods": {"on_each_member's_sign": {"agree": 2, "disagree": 0}, "on_each_pair's_order": {"agree": 1, "disagree": 0}}, "RPBE against r²SCAN": {"on_each_member's_sign": {"agree": 2, "disagree": 0}, "on_each_pair's_order": {"agree": 1, "disagree": 0}, "mean_difference": -0.125, "mean_absolute_difference_as_percent_of_the_mean_size": 12.3, "mean_absolute_difference_in_changes_between_members_as_percent_of_their_mean_size": 24.1}, "PBEsol against r²SCAN": {"on_each_member's_sign": {"agree": 2, "disagree": 0}, "on_each_pair's_order": {"agree": 1, "disagree": 0}, "mean_difference": -0.025, "mean_absolute_difference_as_percent_of_the_mean_size": 5.4, "mean_absolute_difference_in_changes_between_members_as_percent_of_their_mean_size": 37.9}}}, {"quantity": "shift from the substrate's own line, of a surface atom that the species has changed, in eV", "methods_and_checks": ["Plane-wave PAW DFT in VASP 6.6.1, as the difference of total energies with and without a core hole, corrected on a surface for the hole's periodic images. Each functional takes the same structure, which r²SCAN+rVV10 in our DFT code relaxed, mostly from a learned potential's proposal. Each element's binding energies are tied to one measured line, so the functionals' agreement on their size shows little, and it's their changes between members that test them. The runs have a frozen core, and on our test molecules r²SCAN's 2p shifts of Al, Si, P and S were on average 6 to 7% larger than all-electron PySCF's, by up to 0.6 eV, and some metals' were off by as large a share or more. A small shift whose initial- and final-state parts nearly cancel can be off by a larger one. A member with unlike atoms of an element gives the sort that its note names. Unless the quantity names an element, that atom can be of another element from one member to the next, as the one that binds comes first. Outside metals each face has its own zero, its vacuum level, so a change of binding energy between faces includes that of their potentials, and spectra wouldn't show it as it stands. Members can differ in their site and coverage, and their own records have the known errors."], "members": [{"member": "bare NiAl(110)", "note": "2p3/2 of surface Al bonded to 6 Ni and 4 Al, and to O of the species; its sort is unchecked against measurements", "r²SCAN": 0.3, "RPBE": 0.3, "PBEsol": 0.31}, {"member": "bare RuAl(110)", "note": "3d5/2 of surface Ru bonded to 6 Al and 4 Ru, and to 2 C of the species; its sort is unchecked against measurements", "r²SCAN": 0.22, "RPBE": 0.21, "PBEsol": 0.21}], "agreement": {"margin": 0.1, "all methods": {"on_each_member's_sign": {"agree": 2, "disagree": 0}, "on_each_pair's_order": {"agree": 0, "disagree": 0, "too_close_to_tell": 1}}, "RPBE against r²SCAN": {"on_each_member's_sign": {"agree": 2, "disagree": 0}, "on_each_pair's_order": {"agree": 0, "disagree": 0, "too_close_to_tell": 1}, "mean_difference": -0.005, "mean_absolute_difference_as_percent_of_the_mean_size": 1.9, "mean_absolute_difference_in_changes_between_members_as_percent_of_their_mean_size": null}, "PBEsol against r²SCAN": {"on_each_member's_sign": {"agree": 2, "disagree": 0}, "on_each_pair's_order": {"agree": 0, "disagree": 0, "too_close_to_tell": 1}, "mean_difference": 0.0, "mean_absolute_difference_as_percent_of_the_mean_size": 3.8, "mean_absolute_difference_in_changes_between_members_as_percent_of_their_mean_size": null}}}]}